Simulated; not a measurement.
{"formula": "Ca6Ge2O", "space_group": "P2_1/c", "property": "elastic stiffness", "method": {"name": "r²SCAN, from the stresses under strains of about 1% with the atoms relaxed, at 0 K", "program": "dft", "known_error": "In our tests of r²SCAN on semiconductors and insulators without moments, the bulk modulus was typically 6% from the measured one (167 crystals), and the shear modulus 4%, mostly too high (57)."}, "notes": ["The constants are the independent ones, in Voigt's notation, with x along a and y in the plane of a and b.", "The first three moduli are a polycrystal's, as Hill's means of Reuss's and Voigt's bounds, and they give the sound speeds and the Debye temperature. The hydrostatic bulk modulus is a single crystal's, in the limit of zero pressure. The minimum conductivity is Cahill's estimate of what vibrations alone would carry in the same solid fully disordered, at high temperature, and isn't the crystal's.", "An elastically stable crystal can still have unstable vibrations."], "caution": "The crystal's structure or ground state is in some doubt; see the notes after the results.", "values": {"bulk_modulus_GPa": 35.8, "shear_modulus_GPa": 30.3, "young_modulus_GPa": 70.9, "poisson_ratio": 0.17, "elastically_stable": true, "elastic_constants_GPa": {"C11": 82.3, "C12": 21.0, "C13": 25.7, "C22": 48.2, "C23": 14.4, "C33": 84.1, "C44": 38.8, "C55": 35.1, "C66": 31.1, "C15": 0.3, "C25": -0.7, "C35": 0.1, "C46": 0.5}, "density_g_per_cm3": 2.96, "hydrostatic_bulk_modulus_GPa": 34.3, "bulk_modulus_bounds_GPa": [34.3, 37.4], "shear_modulus_bounds_GPa": [29.3, 31.2], "universal_anisotropy_index": 0.42, "bulk_over_shear_modulus": 1.18, "young_moduli_along_x_y_z_GPa": [68.4, 42.0, 74.6], "linear_compressibilities_along_x_y_z_per_TPa": [5.75, 16.0, 7.39], "longitudinal_sound_speed_km_per_s": 5.08, "transverse_sound_speed_km_per_s": 3.2, "mean_sound_speed_km_per_s": 3.52, "debye_temperature_K": 358, "minimum_lattice_thermal_conductivity_W_per_m_K": 0.75}, "structure": {"cell": {"a": 6.779, "b": 6.91, "c": 11.775, "beta": 125.1}, "sites": [["Ca", "4e", 0.1741, 0.0142, 0.2442], ["Ca", "4e", 0.2381, 0.7151, 0.0366], ["Ca", "4e", 0.3221, 0.2024, 0.0376], ["Ge", "4e", 0.2604, 0.0425, 0.7502], ["O", "2a", 0, 0, 0]], "relaxed_in": "r²SCAN", "starting_structure": "a calculated one from the Alexandria database"}, "ground_state": {"method": "r²SCAN", "program": "dft", "energy_above_hull_meV_per_atom": 65, "magnetic_order": "none"}, "notes_on_the_results": {"notes": ["The remaining notes are on the crystal's structure and ground state.", "Learned potentials relaxed some other structures of this formula and put them higher, and DFT didn't calculate them, so one may still be lower.", "At its size, the gap in r²SCAN is typically 20 to 40% too narrow, by our tests, and can be under half the real one."]}, "run_times": {"this_property": ["r²SCAN relaxation in a fixed cell for the elastic constants, 9 runs (18 atoms, 120 k-points): from 27 s (3 steps) to 45 s (4 steps) on 16 vCPUs, summing to 5.3 min.", "r²SCAN single point for the elastic constants (18 atoms, 120 k-points): 12 s on 16 vCPUs (AMD EPYC).", "Together these used 89 vCPU-minutes."]}}